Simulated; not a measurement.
{"formula": "NiCuAuZn", "space_group": "Pmmm", "property": "phonon-limited electrical resistivity", "method": {"name": "Harmonic phonons and their coupling to the electrons by linear response in PBEsol, with spin–orbit coupling, and then the Boltzmann equation, whose result our own script scales to the converged plasma energy", "program": "dft", "known_error": "In our tests on 16 heavy metals it gave 0.6 to 1.3 times the measured resistivities, and typically 0.85 times."}, "notes": ["Cu and Au are ordered here on sites with like surroundings, over which a real sample may mix them at random. The resistivity is the ordered model's. Scattering by disorder is left out, and can far outweigh the phonons', so the disordered alloy's may be many times higher.", "The mesh of phonons stands for a supercell 11 Å wide. The electrons' smearing of 0.4 eV, with which the phonons were calculated, can hide a weak charge-density wave. For the sums over the Fermi surface, the phonons and their coupling were interpolated onto a much denser mesh.", "The resistivity that is given without an axis is the inverse of the conductivity's mean over directions, the mean free path is a mean too, and the plasma energy a root mean square.", "In our tests on 19 superconductors, which were without spin–orbit coupling, λ in PBEsol missed the value inferred from experiment by a factor of 1.4 on average.", "It's in PBEsol since we don't run r²SCAN's linear response with spin–orbit coupling."], "caution": "Some of these results are doubtful; see the notes after them.", "structure": {"cell": {"a": 3.686, "b": 3.716, "c": 3.827}, "sites": [["Ni", "1a", 0, 0, 0], ["Cu", "1d", 0.5, 0, 0.5], ["Au", "1g", 0, 0.5, 0.5], ["Zn", "1f", 0.5, 0.5, 0]], "relaxed_in": "r²SCAN", "starting_structure": "a calculated one from the Alexandria database"}, "values": {"resistivity_300K_microohm_cm": 6.1, "resistivity_by_axis_300K_microohm_cm": {"a": 4.6, "b": 5.5, "c": 11}, "resistivity_rise_300K_percent_per_K": 0.36, "resistivity_77K_microohm_cm": 1.1, "resistivity_of_8nm_wire_along_best_of_three_axes_300K_microohm_cm": 18, "current_weighted_mean_free_path_300K_nm": 25, "drude_lifetime_300K_fs": 32, "electronic_thermal_conductivity_by_wiedemann_franz_300K_W_per_m_K": 120, "plasma_energy_eV": 5.0, "plasma_energy_by_axis_eV": {"a": 5.7, "b": 5.3, "c": 3.8}, "root_mean_square_fermi_speed_1e6_m_per_s": 0.71, "states_of_both_spins_at_fermi_level_per_eV_per_atom": 0.25, "electron_phonon_coupling_lambda": 0.13, "transport_electron_phonon_coupling": 0.14, "phonon_energy_below_which_half_of_the_transport_coupling_lies_meV": 14, "phonon_energy_below_which_half_of_the_resistivity_at_77K_lies_meV": 12}, "ground_state": {"method": "r²SCAN", "program": "dft", "energy_above_hull_meV_per_atom": 15, "magnetic_order": "none"}, "notes_on_the_results": {"notes": ["The values aren't for the structure given, but for the one to which it relaxes again in PBEsol without spin–orbit coupling, where its volume is 1.5% smaller.", "In μΩ cm, the resistivity is 1207 times the transport coupling, λ_tr, over the square of the plasma energy in eV, times 0.97 for how fully 300 K excites the phonons, and times 0.95 for the rest: the current favours the states that scatter least, and the bands change within kT of the Fermi level. The rise with temperature and the value at 77 K are by Ziman's formula, which at 77 K lay 10 to 80% above the full Boltzmann equation in our tests.", "The wire is a square one along a, the best of three directions at right angles, whose walls scatter every electron diffusely. Wires in other directions may differ: in our two tests on cubic metals, they gave up to 7% more in NiAl, and about twice as much in ReO₃.", "The mean free path isn't scaled to the converged plasma energy, and its convergence with the mesh for the Fermi surface wasn't checked. With an eighth of the points on the mesh for the Fermi surface, the resistivity comes out 5% lower, and changes by up to 5% along single directions, and the wire's differs by 1%. That is usually mostly the coarser mesh's own error, and no error bar. The full mesh's density of states is within 3% of the converged one. The phonons' own mesh wasn't refined. The phonons were calculated directly at none of the wavevectors that would double the primitive cell, so an instability there could be missed."]}, "run_times": {"this_property": ["PBEsol single point (4 atoms, 180 k-points): 4 s on 4 vCPUs (Intel Xeon).", "PBEsol relaxation (4 atoms, 686 k-points, 5 steps): 14 s on 4 vCPUs (Intel Xeon).", "PBEsol relaxation (4 atoms, 4,056 k-points, 5 steps): 10 s on 16 vCPUs (Intel Xeon).", "PBEsol+SOC DFPT electron–phonon coupling with its ground state, Boltzmann resistivity and Eliashberg equations (4 atoms, 9×9×9 k-mesh, 3×3×3 q-mesh, 22×22×22 fine k- and q-mesh): 1.9 h on 60 vCPUs (Intel Xeon).", "Together these used 113 vCPU-hours."]}}